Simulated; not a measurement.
{"formula": "Sc2O3", "space_group": "Ia-3", "property": "a dopant's or impurity's charge states, levels and formation energy", "of": {"defect": "Si on Sc's site", "site": ["Sc", "24d", 0.2859, 0, 0.25]}, "series": ["Guests on Sc's site in Sc2O3 (Ia-3)", "Si on Sc's site in different crystals"], "results": {"r²SCAN": {"method": {"name": "r²SCAN supercell at one k-point, searched from several starting structures in PBEsol, corrected for its size, and set against HSE06's band edges, with the energies of the states that are stable or nearly so from a larger supercell of 160 atoms", "program": "VASP 6.6.1 for the supercells and the alignment of the band edges, and our DFT code for the host's permittivities, gap in HSE06 and competing phases, with our own scripts for the search, the relaxations and the size correction", "known_error": "As it's run here, 16 levels of single donors were 0.12 eV from measured ones on average, or 39% of their mean depth. It gave no value for 4 more, which may be the harder ones. The tests of the method as it's run here weren't blind: the calculation, and our rules for which values count, were refined after results on those cases had been seen, though nothing was fitted to them. With earlier builds and no larger supercell, a blind test missed our pass mark on 20 donors, whose depths were 0.15 eV from measured ones on average (75% of the mean depth). Formation energies were checked only for 8 interstitial 3d metals in Si, and were 0.43 eV (16%) from measured ones on average, and mostly too low.", "formation_energies": "They are VASP's, all raised by 0.08 eV, which is our DFT code's difference from it on single points at a charge of +1, each with its own elements. That is because VASP's PAW files here are lighter."}, "values": {"host_band_gap_in_HSE06_eV": 5.69, "stable_charges": [1, -1], "further_charges_may_be_stable": true, "transition_levels": [{"charges": "+1/-1", "above_valence_band_eV": 4.95, "below_conduction_band_eV": 0.75}], "formation_energy_with_fermi_level_at_valence_band_top_eV": {"+1": -2.26, "-1": 7.63}, "formation_energy_with_fermi_level_in_mid_gap_eV": 0.59, "growth_for_these_energies": {"favours_the_defect": "most", "chemical_potentials_from_elements_at_0_K_eV": {"Si": 0.0, "Sc": -2.7}, "in_equilibrium_with": ["elemental Si", "solid Sc₂Si₂O₇ from the Materials Project"]}}, "bader_charges": {"method": "Bader's partition of r²SCAN's density in our DFT code, on VASP's structures and spins, in units of e. They are usually much smaller than formal charges.", "by_the_cell's_charge": {"+1": {"guest": 3.29, "atom_that_it_replaces": 2.09, "nearest_neighbours": [{"element": "O", "count": 4, "mean_charge": -1.58, "in_the_perfect_crystal": -1.4}]}, "−1": {"guest": 2.02, "atom_that_it_replaces": 2.09, "nearest_neighbours": [{"element": "O", "count": 3, "mean_charge": -1.58, "in_the_perfect_crystal": -1.4}]}}}, "second_code": {"method": "Our DFT code repeated the stable states in r²SCAN as single points on VASP's structures and spins, with its own PAW files and its own energies of the elements. It then searched each for a lower electronic state, with the spin free and the atoms held. The structures, the band edges, any change in a larger supercell and any hydrogen-like estimate are taken from the first calculation, so those aren't checked.", "levels_above_valence_band": {"(+1/−1)": {"VASP_eV": 4.95, "dft_eV": 4.92, "difference_as_percent_of_the_gap": -0.5}}, "formation_energy_from_the_elements_in_mid_gap": {"VASP_eV": 3.2, "dft_eV": 3.29, "difference_as_percent": 2.6}, "search_by_charge": {"+1": "It found no state more than 0.05 eV lower.", "−1": "It found no state more than 0.05 eV lower."}}}, "HSE06": {"method": {"name": "HSE06 supercell at one k-point, with the atoms relaxed from where r²SCAN left them after a search in PBEsol, and corrected for its size, with r²SCAN's changes of energy in a larger supercell of 160 atoms", "program": "Our DFT code, after the semilocal runs in VASP 6.6.1, with our own scripts for the search, the relaxations and the size correction", "known_error": "As it's run here, 19 levels of single donors were 0.10 eV from measured ones on average, or 32% of their mean depth. It gave no value for 1 more, which may be the harder ones. The tests of the method as it's run here weren't blind: the calculation, and our rules for which values count, were refined after results on those cases had been seen, though nothing was fitted to them. With an earlier build of VASP, no larger supercell and the atoms held, a blind test missed our pass mark on 20 donors, whose depths were 0.13 eV from measured ones on average (59% of the mean depth)."}, "values": {"host_band_gap_eV": 5.71, "stable_charges": [1, -1], "transition_levels": [{"charges": "+1/-1", "above_valence_band_eV": 5.04, "below_conduction_band_eV": 0.68}]}}, "DD-RSH-CAM": {"method": {"name": "DD-RSH-CAM supercell at one k-point, with the atoms relaxed from where r²SCAN left them after a search in PBEsol, and corrected for its size, with r²SCAN's changes of energy in a larger supercell of 160 atoms", "program": "Our DFT code, after the semilocal runs in VASP 6.6.1, with our own scripts for the search, the relaxations and the size correction", "known_error": "As it's run here, 20 levels of single donors were 0.15 eV from measured ones on average, or 50% of their mean depth, and mostly too deep. The tests of the method as it's run here weren't blind: the calculation, and our rules for which values count, were refined after results on those cases had been seen, though nothing was fitted to them. With an earlier build of VASP, no larger supercell and the atoms held, a blind test missed our pass mark on 17 donors, whose depths were 0.19 eV from measured ones on average (79% of the mean depth)."}, "values": {"host_band_gap_eV": 7.28, "stable_charges": [1, -1], "transition_levels": [{"charges": "+1/-1", "above_valence_band_eV": 5.93, "below_conduction_band_eV": 1.35}]}}}, "agreement": "The functionals r²SCAN, HSE06 and DD-RSH-CAM agree that this defect can turn positive (a donor level) or negative (an acceptor level), and that it is stable at a charge of +1 and −1. A level counts here however deep it is, and needn't dope the crystal. Further charges may be stable in r²SCAN. The one level that can be compared is (+1/−1): r²SCAN, HSE06 and DD-RSH-CAM put it 87%, 88% and 81% of the way up their gaps, and differ by 7% of the gap. These results aren't independent: the hybrids start from r²SCAN's structures and spins, or from each other's, and try no other charge, and r²SCAN takes HSE06's band edges.", "formation_energy_from_the_elements_in_mid_gap": {"about": "The guest comes from its element at 0 K, and any atom that it replaces returns to its own, so no compound limits their chemical potentials. The Fermi level is in the middle of HSE06's gap, and each method has its own lowest charge there. The elements have r²SCAN's structures and magnetic orders in each method, but for weak moments and moves worth under 0.05 eV, and any change that r²SCAN found in a larger supercell is added in each. Unless it's noted otherwise, the r²SCAN and rev-vdW-DF2 values are VASP's, shifted by our DFT code's difference from it on single points in r²SCAN. The HSE06 value comes from the same code and supercells as its levels, with no dispersion forces. The rev-vdW-DF2 value comes from single points in VASP on r²SCAN's structures and spins, at each charge within 0.5 eV of the lowest in r²SCAN. HSE06's and rev-vdW-DF2's formation energies haven't been checked against measurements. HSE06's value rests on elemental Sc, and a hybrid is poorly suited to a metal with partly filled d bands.", "r²SCAN": {"program": "VASP, shifted towards our DFT code", "charge": 1, "energy_eV": 3.29}, "HSE06": {"program": "our DFT code", "charge": 1, "energy_eV": 3.22, "by_charge_with_fermi_level_at_valence_band_top_eV": {"+1": 0.36, "−1": 10.44}}, "rev-vdW-DF2": {"program": "VASP, shifted towards our DFT code", "charge": 1, "energy_eV": 3.32}, "agreement": {"on_the_sign": "they agree", "spread_eV": 0.1, "spread_as_percent_of_the_mean_size": 3}}, "explaining_quantities": {"about": "These are for the first supercell, and the charges that came out stable, except those whose energy is only an estimate. Each functional relaxes from the last one's structure, and stops once it's predicted to gain under 8 meV more (16 in r²SCAN, after its first step), so distances may be a few hundredths of an Å off its own minimum, or still the last one's. One k-point can split bonds that should be equal, by as much as 6% for a soft centre in a narrow gap, and so a splitting of that size doesn't show a real distortion. A guest's move off its site may be false too. Orbitals are Kohn–Sham ones at the supercell's one k-point, which misses the band edges, and count from that functional's own valence-band top with no correction for the cell's charge, so they aren't transition levels. The nearest atoms needn't all be bonded.", "host_band_edges_on_r²SCAN's_structure_with_the_mean_potentials_aligned": {"r²SCAN": {"valence_band_top_eV": 0.0, "conduction_band_bottom_eV": 4.45}, "HSE06": {"valence_band_top_eV": -0.68, "conduction_band_bottom_eV": 5.02}}, "host_static_permittivity_in_r²SCAN_principal_values": [15.6, 15.6, 15.6], "r²SCAN": {"moments_and_shares": "within VASP's atomic spheres", "nearest_atoms_of_the_replaced_atom_Å": {"O": [2.08, 2.08, 2.12, 2.12, 2.16, 2.16]}, "by_charge": {"+1": {"nearest_atoms_Å": {"O": [1.69, 1.69, 1.7, 1.7, 2.54, 2.58]}, "guest_off_its_site_Å": 0.29, "largest_move_of_a_host_atom_Å": 0.53, "the_cell's_moment_μB": 0, "highest_filled_orbital": {"eV": 0.17, "percent_on_the_guest": 0}, "lowest_empty_orbital": {"eV": 4.59, "percent_on_the_guest": 1}}, "-1": {"nearest_atoms_Å": {"O": [1.67, 1.68, 1.69], "Sc": [2.74, 2.75, 2.79]}, "guest_off_its_site_Å": 1.27, "largest_move_of_a_host_atom_Å": 0.33, "the_cell's_moment_μB": 0, "highest_filled_orbital": {"eV": 2.19, "percent_on_the_guest": 21}, "lowest_empty_orbital": {"eV": 4.68, "percent_on_the_guest": 0}}}}, "HSE06": {"moments_and_shares": "Hirshfeld's and Voronoi's, in our DFT code", "nearest_atoms_of_the_replaced_atom_Å": {"O": [2.08, 2.08, 2.12, 2.12, 2.16, 2.16]}, "by_charge": {"+1": {"nearest_atoms_Å": {"O": [1.69, 1.69, 1.7, 1.7, 2.57, 2.6]}, "guest_off_its_site_Å": 0.28, "largest_move_of_a_host_atom_Å": 0.54, "the_cell's_moment_μB": 0, "highest_filled_orbital": {"eV": 0.19, "percent_on_the_guest": 0}, "lowest_empty_orbital": {"eV": 5.88, "percent_on_the_guest": 1}}, "-1": {"nearest_atoms_Å": {"O": [1.67, 1.68, 1.69], "Sc": [2.74, 2.75, 2.79]}, "guest_off_its_site_Å": 1.28, "largest_move_of_a_host_atom_Å": 0.32, "the_cell's_moment_μB": 0, "highest_filled_orbital": {"eV": 2.55, "percent_on_the_guest": 34}, "lowest_empty_orbital": {"eV": 5.94, "percent_on_the_guest": 1}}}}, "DD-RSH-CAM": {"moments_and_shares": "Hirshfeld's and Voronoi's, in our DFT code", "nearest_atoms_of_the_replaced_atom_Å": {"O": [2.08, 2.08, 2.12, 2.12, 2.15, 2.15]}, "by_charge": {"+1": {"nearest_atoms_Å": {"O": [1.67, 1.67, 1.68, 1.68, 2.61, 2.63]}, "guest_off_its_site_Å": 0.3, "largest_move_of_a_host_atom_Å": 0.56, "the_cell's_moment_μB": 0, "highest_filled_orbital": {"eV": 0.23, "percent_on_the_guest": 0}, "lowest_empty_orbital": {"eV": 7.38, "percent_on_the_guest": 1}}, "-1": {"nearest_atoms_Å": {"O": [1.66, 1.67, 1.68], "Sc": [2.74, 2.75, 2.8]}, "guest_off_its_site_Å": 1.28, "largest_move_of_a_host_atom_Å": 0.33, "the_cell's_moment_μB": 0, "highest_filled_orbital": {"eV": 3.0, "percent_on_the_guest": 36}, "lowest_empty_orbital": {"eV": 7.48, "percent_on_the_guest": 2}}}}}, "structure": {"host": {"relaxed_in": "r²SCAN", "relaxed_by": "our DFT code", "cell": {"a": 9.834}, "sites": [["Sc", "8a", 0, 0, 0], ["Sc", "24d", 0.2859, 0, 0.25], ["O", "48e", 0.0955, 0.1415, 0.6312]], "starting_structure": "a measured one from the Crystallography Open Database"}, "defect_in_r²SCAN": {"supercell_vectors_Å": [[0.0, 0.0, -9.834], [0.0, 9.834, 0.0], [9.834, 0.0, 0.0]], "the_16_nearest_atoms_from_the_guest_by_charge_Å": {"+1": [["O", -1.09, 0.87, 0.95], ["O", -1.08, -0.88, -0.95], ["O", 0.76, -1.04, 1.11], ["O", 0.76, 1.03, -1.12], ["O", 1.53, 1.54, 1.32], ["O", 1.55, -1.56, -1.35], ["Sc", -0.02, 2.14, 2.48], ["Sc", -0.02, -2.15, -2.49], ["Sc", 2.38, 0.06, 2.42], ["Sc", 2.38, 2.42, -0.27], ["Sc", 2.39, -0.08, -2.43], ["Sc", 2.38, -2.44, 0.26], ["Sc", -2.52, -0.02, 2.46], ["Sc", -2.53, 0.01, -2.48], ["Sc", -2.53, 2.48, 0.33], ["Sc", -2.52, -2.48, -0.34]], "-1": [["O", -0.5, 1.54, 0.43], ["O", -0.45, -0.13, -1.62], ["O", 1.49, -0.41, 0.71], ["Sc", -1.89, -1.79, -0.84], ["Sc", -1.92, 0.56, 1.89], ["Sc", 0.39, -2.11, 1.79], ["O", -0.51, -0.63, 2.92], ["O", 2.19, -0.87, -1.92], ["O", -3.0, -0.78, 0.61], ["O", 2.17, 2.28, 0.71], ["O", -1.09, -3.03, 0.59], ["Sc", 0.6, 2.79, 1.87], ["Sc", 0.61, -1.43, -3.04], ["Sc", 2.97, -1.74, -0.31], ["Sc", 2.98, 0.77, 1.79], ["O", 1.75, 2.09, -2.3]]}}}, "notes": {"on all the methods": ["Charges from +1 to −1 were calculated, in a supercell of 80 atoms whose images lie 9.8 Å apart. There, at one mean-value k-point, away from Γ, VASP relaxed 67 defect structures with PBEsol, and then, with r²SCAN, the best at each charge that the defect held. A relaxation stops, often at its first step in the second functional, once it is predicted to gain under 4 meV more in the first or 8 meV in the second (16 after its first step), and that gain is counted. One that runs out of steps may have up to 50 meV left. The size correction (after Kumagai and Oba) uses a static permittivity of 15.6. Of the structures in PBEsol, 36 began from random distortions on the reported site, at charges of +1, 0 and −1, and five of these came to no usable end. Where PBEsol left other forms near the best there, the lowest few were relaxed in r²SCAN too. Last, four in PBEsol began from the best structure of a nearby charge. That stage, with its finds carried to nearby charges, lowered the first supercell's own state by 0.10 eV at +1. Each of two sites of Sc had its own search through the charges. The numbers here are for the site Sc2, on which the defect costs least in r²SCAN, to within 0.05 eV, at a charge of −1.", "The levels on the other site are only for information, and are from r²SCAN's energies in the first supercell, counted from HSE06's valence-band top. On Sc1 it costs 0.17 eV less in mid-gap, and has (+1/0) at 5.07 eV; (0/−1) unsettled at 5.57 eV.", "Only the nearest neighbours are listed, so longer bonds may be left out.", "An element's sites are numbered in the order in which the structure lists them.", "Every value leaves out spin–orbit coupling, which in r²SCAN hardly changes the host's gap.", "The host was relaxed with its symmetry kept. On a coarser k-mesh that both codes took, VASP's gap with the supercell's PAW files differs from our DFT code's in HSE06 by −0.010 eV (−0.2%), and in DD-RSH-CAM by +0.015 eV (+0.2%).", "DD-RSH-CAM's share of exact exchange comes from the electronic permittivity in r²SCAN, and wasn't made self-consistent. Fitted to the screening in the random-phase approximation on r²SCAN's bands, its inverse range is 1.45 Å⁻¹.", "The search can still miss a lower structure. In 91 settled defects of a random sample, twelve further random starting structures at each charge that they held lowered the least energy at some Fermi level by over 0.1 eV in 11, in r²SCAN's first supercell. The median of those falls was 0.4 eV (17% of the gap), and the largest 1.9 eV. Counting unstable charges too, 27 of 424 states fell by over 0.1 eV. This record's values include no such further random structures.", "At a charge of +1, the stage with random starts replaced the search's earlier state, for a gain of under 0.5 eV. That earlier state didn't go on to any larger supercell or hybrid, where it could be the lower. ", "To scale any error here, 0.1 eV is 1.8% of this crystal's gap in HSE06. The tests and other runs of ours that the methods' notes cite mostly used earlier builds of the programs."], "on r²SCAN": ["Aligned by the mean electrostatic potential, HSE06's valence-band top lies 0.68 eV below r²SCAN's, and its conduction-band bottom 0.57 eV above r²SCAN's, whose gap is 4.45 eV with the supercell's settings. Unless it is said below, a deep level stays put while those edges move, so its depth changes by that edge's shift.", "With r²SCAN, VASP also relaxed the states that are stable or nearly so in a larger supercell, of 160 atoms whose images lie 13.9 Å apart, and corrected them likewise. That changed their energies by −0.03 eV at +1, −0.03 eV at 0, −0.06 eV at 0 with the electron trapped and +0.05 eV at −1. The results include those changes, while the structures and the relaxation that follows a capture are the first cell's. Any other charge takes the change of the nearest one that was repeated without a trapped carrier. Counting from the valence-band top, the first cell alone gave (+1/−1) at 4.90 eV.", "The level (+1/−1) takes more than one electron at once, but there the charge 0 lies 0.10 eV higher with its electron self-trapped (and its self-interaction taken out), so near that a negative U isn't shown.", "At a charge of +1, it has 4 O at 1.70 Å, where Sc had 6 O at 2.08 to 2.16 Å (of which 2 O are now 2.54 to 2.58 Å away), and lies 0.3 Å off the site. At a charge of −1, it has 3 O at 1.68 Å, where Sc had 6 O at 2.08 to 2.16 Å (of which 3 O are now 3.04 to 3.57 Å away), and lies 1.3 Å off the site.", "The following capture's numbers are only for information, and aren't settled, since one of its two states is never stable. At a charge of 0 the defect can capture a hole from the valence-band top, which frees 5.04 eV. The atoms then move, by 1.8 amu^½ Å in mass-weighted distance, and give 0.87 eV to phonons, so the emission peaks at 4.18 eV. Of that relaxation, 0.29 eV is the correction for the cell's size, mostly for the ions' polarisation beyond it. The motion and its forces are only those within the cell. By the forces that set off that motion, the phonons' mean energy is 63 meV, and so the Huang–Rhys factor is 14. That makes the band 0.55 eV wide at half its height in the cold, and 0.60 eV at 300 K. The two states' parabolas cross 5.0 eV up, which is the classical barrier to capture without light. Any error in HSE06's gap passes into these energies. This capture is at the level (+1/0), 5.04 eV above the valence-band top and 0.65 eV below the conduction-band bottom. That isn't among the levels above, since the state at a charge of 0 misses being stable by 0.10 eV where it comes nearest. In that state the electron traps itself. It is shared by two Sc, which close from 3.79 to 3.51 Å and hold 41% and 29% of its orbital.", "With the Fermi level at the valence-band top, the formation energy is 2.78 eV at a charge of 0. By these runs that charge is never stable.", "O₂ is taken as no richer than at 1000 K and 1 bar, and all else is at 0 K. With the Fermi level less than 2.26 eV above the valence-band top its energy is below zero, so it would form until it had pushed the Fermi level back.", "HSE06 often makes so wide a gap too narrow, by a few tenths of an eV or, in the widest, by over 2 eV, so levels may lie further from one edge or both than is given, and one just inside the true gap may be missed. The edges' error also passes into the formation energies of charged states, and of those with a shallow or localised carrier.", "The chemical potentials rest on energies at 0 K in r²SCAN, by our DFT code, of the elements, the host and any competing phases, each relaxed within its symmetry and searched for lower magnetic states in small cells. Those phases were picked from lists of known and predicted crystals by earlier calculations and learned potentials' estimates, so one may have been missed. Unmeasured cells that seem to be only the host with a little of the guest weren't counted."], "on HSE06": ["Our DFT code then relaxed the perfect cell and four of the defect's structures in HSE06, on the same lattice. The perfect cell's atoms moved by up to 0.01 Å, which gained 0.01 eV, and the defect's structures were given the same moves beforehand. The valence-band top and the gap of 5.71 eV are HSE06's by our DFT code for the crystal's own cell, whose atoms were relaxed likewise, but on a k-mesh and with its symmetry kept. That widened the gap by 0.02 eV.", "At each structure's end our DFT code searched for a lower electronic state, with the net spin free. The atoms were held in that search, so it can miss a state that is lower only once they have moved. For the states that count it found none more than 0.03 eV lower.", "With r²SCAN, VASP also relaxed the states that are stable or nearly so in a larger supercell, of 160 atoms whose images lie 13.9 Å apart, and corrected them likewise. That changed their energies by −0.03 eV at +1, −0.06 eV at 0 and +0.05 eV at −1. HSE06 wasn't run in that cell, and its energies at those charges are given the same changes. Any other charge takes the change of the nearest one that was repeated without a trapped carrier. Where its own electron is spread and not trapped, that state takes the change of the one without it.", "As the Fermi level rises through the gap, the defect's charge goes from +1 to −1. (+1/−1) lies 5.04 eV above the valence-band top and 0.68 eV below the conduction-band bottom. It takes more than one electron at once (negative U), and there the charge 0 lies 0.20 eV higher.", "Counting from the valence-band top, the study from r²SCAN's energies, in HSE06's gap of 5.69 eV on r²SCAN's structure, has (+1/−1) at 4.95 eV.", "At a charge of +1, it has 4 O at 1.69 Å, where Sc had 6 O at 2.08 to 2.15 Å (of which 2 O are now 2.57 to 2.60 Å away), and lies 0.3 Å off the site. At a charge of −1, it has 3 O at 1.68 Å, where Sc had 6 O at 2.08 to 2.15 Å (of which 3 O are now 3.06 to 3.62 Å away), and lies 1.3 Å off the site.", "The defect's own relaxation in HSE06 gained 0.04 eV at +1, 0.03 eV at 0 and 0.02 eV at −1.", "The following capture's numbers are only for information, and aren't settled, since one of its two states isn't counted as stable. At a charge of −1 the defect can capture a hole from the valence-band top, which frees 4.84 eV. The atoms then move, by 7.2 amu^½ Å in mass-weighted distance, and give 2.33 eV to phonons, so the emission peaks at 2.50 eV. Of that relaxation, 0.32 eV is the correction for the cell's size, mostly for the ions' polarisation beyond it. The motion and its forces are only those within the cell. Any error in HSE06's gap passes into these energies. So this capture's relaxation may include a step from one well to another, which one pair of parabolas doesn't describe, and no phonon energy, Huang–Rhys factor, barrier or width is given. This capture is at the level (0/−1), 4.84 eV above the valence-band top and 0.88 eV below the conduction-band bottom. That isn't among the levels above, since the state at a charge of 0 misses being stable by 0.20 eV where it comes nearest. In that state, with one unpaired electron and 58% of the atoms' spin on two Sc, it has 4 O at 1.67 to 1.69 Å, where Sc had 6 O at 2.08 to 2.15 Å (of which 2 O are now 2.52 to 2.67 Å away), and lies 0.3 Å off the site.", "HSE06 often makes so wide a gap too narrow, by a few tenths of an eV or, in the widest, by over 2 eV, so levels may lie further from one edge or both than is given, and one just inside the true gap may be missed."], "on DD-RSH-CAM": ["Our DFT code then relaxed the perfect cell and four of the defect's structures in DD-RSH-CAM, on the same lattice. The perfect cell's atoms moved by up to 0.01 Å, which gained 0.05 eV, and the defect's structures were given the same moves beforehand. The valence-band top and the gap of 7.28 eV are DD-RSH-CAM's by our DFT code for the crystal's own cell, whose atoms were relaxed likewise, but on a k-mesh and with its symmetry kept. That widened the gap by 0.05 eV. DD-RSH-CAM's share of exact exchange falls from 100% at short range to 24% at long range, which is the inverse of the crystal's electronic permittivity, and is half way between at 0.3 Å.", "At each structure's end our DFT code searched for a lower electronic state, with the net spin free. The atoms were held in that search, so it can miss a state that is lower only once they have moved. For the states that count it found none more than 0.03 eV lower.", "With r²SCAN, VASP also relaxed the states that are stable or nearly so in a larger supercell, of 160 atoms whose images lie 13.9 Å apart, and corrected them likewise. That changed their energies by −0.03 eV at +1, −0.06 eV at 0 and +0.05 eV at −1. DD-RSH-CAM wasn't run in that cell, and its energies at those charges are given the same changes. Any other charge takes the change of the nearest one that was repeated without a trapped carrier. Where its own electron is spread and not trapped, that state takes the change of the one without it.", "As the Fermi level rises through the gap, the defect's charge goes from +1 to −1. (+1/−1) lies 5.93 eV above the valence-band top and 1.35 eV below the conduction-band bottom. It takes more than one electron at once (negative U), and there the charge 0 lies 0.27 eV higher.", "Counting from the valence-band top, the study from r²SCAN's energies, in HSE06's gap of 5.7 eV, has (+1/−1) at 4.95 eV. That puts (+1/−1) 0.75 eV below HSE06's conduction-band bottom.", "At a charge of +1, it has 4 O at 1.68 Å, where Sc had 6 O at 2.08 to 2.15 Å (of which 2 O are now 2.62 Å away), and lies 0.3 Å off the site. At a charge of −1, it has 3 O at 1.67 Å, where Sc had 6 O at 2.08 to 2.15 Å (of which 3 O are now 3.07 to 3.65 Å away), and lies 1.3 Å off the site.", "The defect's own relaxation in DD-RSH-CAM gained 0.08 eV at +1, 0.08 eV at 0 and 0.06 eV at −1.", "The following capture's numbers are only for information, and aren't settled, since one of its two states isn't counted as stable. At a charge of −1 the defect can capture a hole from the valence-band top, which frees 5.65 eV. The atoms then move, by 7.3 amu^½ Å in mass-weighted distance, and give 2.33 eV to phonons, so the emission peaks at 3.33 eV. Of that relaxation, 0.33 eV is the correction for the cell's size, mostly for the ions' polarisation beyond it. The motion and its forces are only those within the cell. Any error in DD-RSH-CAM's gap passes into these energies. So this capture's relaxation may include a step from one well to another, which one pair of parabolas doesn't describe, and no phonon energy, Huang–Rhys factor, barrier or width is given. This capture is at the level (0/−1), 5.65 eV above the valence-band top and 1.63 eV below the conduction-band bottom. That isn't among the levels above, since the state at a charge of 0 misses being stable by 0.27 eV where it comes nearest. In that state, with one unpaired electron and 56% of the atoms' spin on two Sc, it has 4 O at 1.65 to 1.68 Å, where Sc had 6 O at 2.08 to 2.15 Å (of which 2 O are now 2.56 to 2.69 Å away), and lies 0.3 Å off the site.", "In our tests on oxides of Zn, Cd or main-group metals, DD-RSH-CAM's gap was usually wider than the measured one, in nine of them by 0.7 eV on average. So this gap may be too wide, and levels may lie nearer one edge or both than is given."]}, "run_times": ["HSE06 single point, with a search for lower states, in our DFT code (80 atoms): 18 s on one H200.", "HSE06 relaxation, with a search for lower states, in our DFT code (80 atoms): 15 s on one H200.", "HSE06 band edges of the host in our DFT code (40 atoms): 44 s on 16 vCPUs (AMD EPYC).", "HSE06 relaxation of the host's own cell in our DFT code (40 atoms): 368 s on 8 vCPUs (Intel Xeon).", "HSE06 band edges of the host in our DFT code (40 atoms): 79 s on 8 vCPUs (AMD EPYC).", "HSE06 relaxation, with a search for lower states, in our DFT code, 4 runs (80 atoms): 404 to 5,666 s each on 8 vCPUs (AMD EPYC, Intel Xeon).", "DD-RSH-CAM single point, with a search for lower states, in our DFT code, 2 runs (80 atoms): 509 to 1,289 s each on 8 vCPUs (AMD EPYC, Intel Xeon).", "DD-RSH-CAM relaxation, with a search for lower states, in our DFT code, 5 runs (80 atoms): 453 to 6,432 s each on 8 vCPUs (AMD EPYC, Intel Xeon).", "DD-RSH-CAM band edges of the host in our DFT code, 2 runs (40 atoms): 67 to 193 s each on 16 vCPUs (AMD EPYC, Intel Xeon).", "DD-RSH-CAM relaxation of the host's own cell in our DFT code (40 atoms): 847 s on 8 vCPUs (Intel Xeon).", "HSE06 single point, with a search for lower states, in our DFT code (80 atoms): 494 s on 8 vCPUs (AMD EPYC).", "HSE06 single point of a reference in our DFT code, 2 runs (2 atoms): 11 to 34 s each on 8 vCPUs (AMD EPYC).", "r²SCAN single point, with a search for lower states, in our DFT code, 3 runs (80 atoms): 51 to 380 s each on 8 vCPUs (AMD EPYC, Intel Xeon).", "r²SCAN single point of a reference in our DFT code, 2 runs (2 atoms): 3 to 11 s each on 8 vCPUs (AMD EPYC)."]}